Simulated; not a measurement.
{"formula": "Rb2HgFeBr6", "space_group": "C2/m", "property": "effective masses", "method": {"name": "r²SCAN+U+rVV10 without spin–orbit coupling or phonons, as the bare bands' conductivity masses, averaged over each edge's carriers at 300 K", "program": "The DFT code and BoltzTraP2 26.3.1", "known_error": "We have no test on magnets, whose masses depend strongly on the functional and the U."}, "notes": ["A carrier's mass is the harmonic mean over directions.", "The distance to the next band is the least at one k-point, among the states within 0.1 eV of the edge.", "Spin–orbit coupling on its heavy atoms can change the masses markedly.", "The moments are held in their order, which a real crystal may have lost at 300 K. Another order, even of nearly the same energy, can halve or double a heavy mass.", "These masses can depend strongly on the U, and with the same U two codes differed by a quarter in one of our tests. Real carriers in such a crystal may hop as small polarons, which are left out.", "The remaining notes are on the crystal's structure and ground state.", "In our tests on five chlorides and bromides, the gap in r²SCAN with a U was up to 1.5 eV too narrow.", "r²SCAN+U+rVV10 can choose the wrong magnetic order, or give one to a crystal that really has none.", "With a U, an order of the d orbitals can distort a crystal far more than it really does."], "values": {"electron_mass_mₑ": 0.41, "electron_masses_by_direction_mₑ": {"at 9° from a": 0.36, "at 9° from the normal to the ab plane": 0.43, "along b": 0.45}, "electron_density_of_states_mass_mₑ": 0.4, "effective_density_of_conduction_states_at_300_K_per_cm3": 6.3e+18, "distance_to_the_next_conduction_band_of_its_spin_eV": 1.04, "hole_mass_mₑ": 1.1, "hole_masses_by_direction_mₑ": {"at 6° from the normal to the ab plane": 0.59, "at 6° from a": 1.2, "along b": 13}, "hole_density_of_states_mass_mₑ": 2.2, "effective_density_of_valence_states_at_300_K_per_cm3": 8.3e+19, "distance_to_the_next_valence_band_of_its_spin_eV": 0.1}, "structure": {"cell": {"a": 10.353, "b": 11.232, "c": 7.351, "beta": 133.66}, "sites": [["Rb", "4g", 0, 0.2509, 0], ["Hg", "2c", 0, 0, 0.5], ["Fe", "2d", 0, 0.5, 0.5], ["Br", "4h", 0, 0.2699, 0.5], ["Br", "4i", 0.1876, 0, 0.3791], ["Br", "4i", 0.3146, 0, 0.017]], "relaxed_in": "r²SCAN+U+rVV10 (U = 2.5 eV on Fe)", "starting_structure": "a calculated one from the Alexandria database"}, "ground_state": {"method": "r²SCAN+U+rVV10", "program": "dft", "energy_above_hull_meV_per_atom": 35, "magnetic_order": "antiferromagnetic"}, "notes_on_the_results": {"notes": ["The magnetic cell is twice as large as the crystal's primitive cell. That folds the bands, so the next band can be the same one, brought from another wavevector.", "The remaining notes are on the crystal's structure and ground state.", "The crystal's relaxation began in space group R-3 with 10 atoms in the primitive cell, and didn't keep that symmetry."]}, "run_times": {"this_property": ["r²SCAN+U+rVV10 single point with band energies, 6 runs (20 atoms, 90 k-points, spin-polarised): from 47 s (bands at 32 k-points) to 3.1 min (bands at 320 k-points) on 16 vCPUs (Intel Xeon), summing to 12 min.", "BoltzTraP2, band interpolation and Boltzmann transport (20 atoms, 6 bands, 605 irreducible k-points): 19 s on 4 vCPUs (Intel Xeon).", "Together these used 3.2 vCPU-hours."]}}